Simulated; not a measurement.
{"formula": "CaIrO3", "space_group": "Cmcm", "property": "the elastic constants, and the bulk, shear and Young's moduli, in HSE06", "method": {"name": "small strains in HSE06, starting from the crystal as relaxed in HSE06", "program": "dft", "run_in": "HSE06", "in_general": "The crystal is relaxed in HSE06, with D3 dispersion if its ground state is in HSE06+D3 or has layers, chains or molecules, and strained slightly along each independent direction, in its magnetic order. Each cell's atoms are relaxed on a coarse k-mesh, and r²SCAN's change of stress on a fine one corrects for that, except in magnetic, correlated or nearly gapless insulators. The moduli are Hill's means at 0 K. The DFT code relaxes the crystal and each strained cell's atoms, and gives the stresses. Our own scripts combine them and fit the constants."}, "caution": "Some of these results are doubtful; see the notes after them.", "structure": {"cell": {"a": 3.162, "b": 9.846, "c": 7.232}, "sites": [["Ca", "4c", 0, 0.2488, 0.25], ["Ir", "4a", 0, 0, 0], ["O", "4c", 0, 0.9222, 0.25], ["O", "8f", 0, 0.3757, 0.5488]], "relaxed_in": "HSE06", "starting_structure": "a measured one from the Crystallography Open Database"}, "values": {"bulk_modulus_in_HSE06_in_GPa": null, "shear_modulus_in_HSE06_in_GPa": null, "Young's_modulus_in_HSE06_in_GPa": null}, "notes_on_the_results": {"notes": ["There are no reliable elastic constants in HSE06. A strained cell lies 0.7 meV per atom lower than it would if its stress were linear in the strain, so the stresses give no reliable elastic constants. That can happen where a strain lets an open shell's orbitals or spins settle into another state, or where the crystal is near an instability.", "A linear fit to the stresses all the same gives, in GPa, C₁₁ = 434, C₁₂ = 101, C₁₃ = 72.1, C₂₂ = 245, C₂₃ = 125, C₃₃ = 369, C₄₄ = 68.8, C₅₅ = 55.2, C₆₆ = −4.5 (atoms relaxed under strains of about 1%, x along a and y in the plane of a and b, averaged over magnetic domains). By those the crystal would be mechanically unstable. These numbers may be far off, and don't count as results."]}, "run_times": {"this_calculation": ["HSE06 relaxation in a fixed cell for the elastic constants, 9 runs (20 atoms, 60 k-points, spin-polarised): from 1.7 min (4 steps) to 7.5 min (8 steps) on 16 vCPUs, summing to 35 min."]}}